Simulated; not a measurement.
{"formula": "Cu5Au5In2", "space_group": "C2/m", "property": "relaxed structure and formation energy", "method": {"name": "r²SCAN", "program": "dft", "known_error": "On alloys and other crystals with few anions or none in our tests, it missed measured formation enthalpies by 0.05 eV per atom and volumes by 1.5% on average. Its competing phases and elements may have used any of our builds. Put on one zero, their energies agreed within 0.13 meV per atom in nine of ten, but about one magnetic run in fifty ended in another state."}, "notes": ["A learned potential took the relaxation's first steps, and DFT finished it. No distortion of lower symmetry was looked for, except any that an order of spins or orbitals brings, so the crystal may be unstable against one.", "The values with spin–orbit coupling rest on a further run, with no atom moved. All the others leave it out.", "The hull is built from a list of measured and predicted phases of these elements, in the same method. Most of those were relaxed by a learned potential and then loosely by DFT, which in a few left the potential's cell as it was.", "In our tests the cohesive energies of 22 transition metals missed by 0.4 eV per atom on average, and a compound carries its elements' errors in proportion.", "The states at the Fermi level are averaged over about 0.1 eV.", "A label such as Cu1 counts that element's sites, in the structure's order.", "The formation energy is relative to fcc Cu, fcc Au and tetragonal In.", "Our list of phases has no other structure of this formula, so none was compared."], "values": {"formation_energy_eV_per_atom": -0.072, "energy_above_hull_meV_per_atom": 53, "cohesive_energy_eV_per_atom": 3.52, "band_gap_eV": 0.0, "states_at_fermi_level_per_eV_per_atom": 0.28, "unenhanced_sommerfeld_coefficient_mJ_per_K2_per_mol_of_atoms": 0.66, "density_g_per_cm3": 13.47, "volume_Å3_per_atom": 15.73, "magnetic_order": "none", "formation_energy_with_spin_orbit_eV_per_atom": -0.081, "band_gap_with_spin_orbit_eV": 0.0, "states_at_fermi_level_with_spin_orbit_per_eV_per_atom": 0.28, "dimensions_of_bonding": 3, "is_polar": false, "nearest_neighbours_Å": {"Cu–Cu": 2.53, "Cu–Au": 2.66, "Au–In": 2.76}, "neighbours": {"Cu1": "8 Au (4 at 2.66 and 4 at 2.84 Å), 2 In at 3.01 Å and 2 Cu at 3.02 Å [cuboctahedron]", "Cu2": "5 Cu (2 at 2.53, 2 at 2.61 and 1 at 2.68 Å), 5 Au (2 at 2.71, 1 at 2.72 and 2 at 2.85 Å) and 2 In at 3.03 and 3.14 Å [cuboctahedron]", "Cu3": "4 Cu (2 at 2.53, 1 at 2.68 and 1 at 3.02 Å), 5 Au (2 at 2.67, 2 at 2.78 and 1 at 2.83 Å) and 2 In at 2.82 Å", "Au1": "4 In at 2.81 Å, 6 Cu (2 at 2.83 and 4 at 2.85 Å) and 2 Au at 2.93 Å [cuboctahedron]", "Au2": "4 Cu (2 at 2.66 and 2 at 2.78 Å), 3 In (1 at 2.76 and 2 at 2.88 Å) and 4 Au (1 at 2.80, 2 at 3.04 and 1 at 3.06 Å)", "Au3": "7 Cu at 2.67 to 2.84 Å, 3 Au (1 at 2.80, 1 at 2.93 and 1 at 3.06 Å) and 2 In at 2.85 Å [cuboctahedron]", "In": "7 Au at 2.76 to 2.88 Å and 5 Cu at 2.82 to 3.14 Å [distorted cuboctahedron]"}, "shortest_distances_of_other_pairs_Å": {"In–In": 3.61}, "lowest_mixture_of_other_formulas": [{"formula": "Cu3Au", "space_group": "Pm-3m", "share_of_atoms": 0.333, "formation_energy_eV_per_atom": -0.041, "structure_is_from": "the Materials Project"}, {"formula": "CuAu", "space_group": "P4/mmm", "share_of_atoms": 0.333, "formation_energy_eV_per_atom": -0.055, "structure_is_from": "the Materials Project"}, {"formula": "AuIn", "space_group": "Cmcm", "share_of_atoms": 0.333, "formation_energy_eV_per_atom": -0.28, "structure_is_from": "our own calculations"}], "energy_above_that_mixture_meV_per_atom": 53}, "structure": {"cell": {"a": 12.577, "b": 3.612, "c": 9.418, "beta": 118.02}, "sites": [["Cu", "2a", 0, 0, 0], ["Cu", "4i", 0.1773, 0, 0.5054], ["Cu", "4i", 0.2506, 0, 0.2807], ["Au", "2d", 0, 0.5, 0.5], ["Au", "4i", 0.3364, 0, 0.974], ["Au", "4i", 0.4112, 0, 0.7371], ["In", "4i", 0.0936, 0, 0.7591]], "relaxed_in": "r²SCAN", "before_relaxation": {"source": "a calculated one from the Alexandria database", "space_group": "C2/m", "cell": {"a": 12.788, "b": 3.707, "c": 9.438, "beta": 118.62}, "sites": [["Cu", "2a", 0, 0, 0], ["Cu", "4i", 0.1778, 0, 0.5063], ["Cu", "4i", 0.2486, 0, 0.2786], ["Au", "2d", 0, 0.5, 0.5], ["Au", "4i", 0.3372, 0, 0.9751], ["Au", "4i", 0.412, 0, 0.737], ["In", "4i", 0.0937, 0, 0.7584]]}}, "notes_on_the_results": {"notes": ["No lower state came from starting with parallel spins."]}, "run_times": {"relaxation_and_ground_state": ["The learned potential PET-MAD, first guess at the structure, which DFT may not use (12 atoms): 14 s on 4 vCPUs (AMD EPYC).", "r²SCAN single point, 2 runs (12 atoms): 28 s (54 k-points, spin-polarised) and 37 s (200 k-points, light settings) on 4 vCPUs (Intel Xeon).", "r²SCAN single point, 3 runs (12 atoms): from 13 s (200 k-points, spin-polarised, light settings) to 27 s (480 k-points) on 16 vCPUs (Intel Xeon), summing to 62 s.", "r²SCAN relaxation, 2 runs (12 atoms): 25 s (200 k-points, 8 steps) and 46 s (480 k-points, 6 steps) on 16 vCPUs (Intel Xeon).", "r²SCAN single point with band energies (12 atoms, 288 k-points, bands at 314 k-points): 21 s on 16 vCPUs (AMD EPYC).", "r²SCAN single point with density of states (12 atoms, 108 k-points, 864-point k-mesh for the density of states): 50 s on 16 vCPUs (Intel Xeon).", "r²SCAN+SOC single point with density of states (12 atoms, 108 k-points, 864-point k-mesh for the density of states): 46 s on 16 vCPUs (AMD EPYC).", "Together these used 72 vCPU-minutes."]}}